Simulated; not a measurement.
{"formula": "MgCdSi2P4", "space_group": "I-4", "property": "vacancy", "of": {"defect": "Cd vacancy", "charge": 0}, "method": {"name": "r²SCAN supercell, relaxed in a fixed cell", "program": "dft", "known_error": "In 25 pure metals the vacancy's energy was 0.3 eV from the measured one on average and up to 1.1 eV off, and five vacancies other than O's in compounds with a gap were 0.2 to 1.1 eV too low; no alloy or metallic compound was checked, and of magnetic compounds only two oxides, whose O vacancies were 0.3 and 0.9 eV too high."}, "notes": ["It is in a supercell of 64 atoms that repeats every 11.4 Å.", "In the compound the chemical potential of Cd is at most its element's, and wherever it is lower, the vacancy costs less by as much.", "Only the neutral defect was calculated, though in a crystal with a gap a charged one may cost less.", "The remaining notes are on the crystal's structure and ground state.", "The gap in r²SCAN is typically 20 to 30% too narrow, by our tests."], "structure": {"cell": {"a": 5.702, "c": 10.355}, "sites": [["Mg", "2a", 0, 0, 0], ["Cd", "2c", 0, 0.5, 0.25], ["Si", "2b", 0, 0, 0.5], ["Si", "2d", 0, 0.5, 0.75], ["P", "8g", 0.2056, 0.253, 0.6231]], "relaxed_in": "r²SCAN", "starting_structure": "a calculated one from the Open Quantum Materials Database"}, "values": {"formation_energy_with_its_atom_put_in_its_element_eV": 3.37, "the_same_with_no_atom_moved_eV": 3.57, "element_as": "hcp Cd (space group P6_3/mmc)", "change_of_net_moment_muB": 2.0}, "ground_state": {"method": "r²SCAN", "program": "dft", "energy_above_hull_meV_per_atom": 0, "magnetic_order": "none"}, "notes_on_the_results": {"notes": ["Relaxing moves the nearest atoms: 4 P by between 0.25 Å inwards and 0.07 Å outwards.", "The crystal's gap in r²SCAN is 1.72 eV, and the vacancy leaves 2.0 empty states in it, about 0.4 eV above the valence band.", "A learned potential (PET-OMat) gave DFT its first guess, and found no other low minimum by pushing the atoms around this vacancy. Two further starting structures for DFT had a new bond between two of the vacancy's anions. One of those gave the lowest form, though those anions moved apart again. Also relaxed: the same site from its first guess, 0.09 eV higher (its largest move is P's 0.15 Å)."]}, "run_times": {"this_property": ["The learned potential PET-OMat, relaxations of a supercell with a vacancy (63 atoms, 1 defect position): 28 s on 16 vCPUs (AMD EPYC).", "r²SCAN relaxation in a fixed cell, 7 runs (9 k-points): from 20 s (63 atoms, 5 steps) to 91 s (63 atoms, spin-polarised, 8 steps) on 16 vCPUs (AMD EPYC), summing to 5.3 min.", "r²SCAN single point, 17 runs (63 atoms, spin-polarised): from 19 s to 67 s (both of those: 9 k-points) on 16 vCPUs (AMD EPYC), summing to 10 min.", "r²SCAN single point, 2 runs (8 atoms): 6 s (72 k-points) and 6 s (128 k-points) on 4 vCPUs (AMD EPYC).", "Together these used 4.3 vCPU-hours.", "Its runs, timed or not, include those on the perfect crystal, but not any shared ones behind its element's energy."]}}